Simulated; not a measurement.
{"formula": "MgHgF6", "space_group": "R-3", "property": "refractive index and optical absorption", "method": {"name": "r²SCAN by independent particles, moved to HSE06's gap, without excitons, local fields, phonons or spin–orbit coupling", "program": "dft", "known_error": "We have no test on magnets, and in our tests on 54 other crystals with direct gaps over 1.2 eV, it missed the refractive index measured below the gap by 3% on average."}, "notes": ["In a magnet one shift for all transitions is crude, and those within an ion's own shell, which colour many such crystals, are missing. If p, d or f levels of Hg form a band edge, spin–orbit coupling mixes them, which can brighten a weak or forbidden transition, though not one that parity forbids.", "The onsets share the error of HSE06's gap. We have no test on such magnets, and in our tests on 44 magnetic insulators of 3d metals HSE06 missed the measured gap by 0.7 eV on average.", "Coordinates of k are in the reciprocal axes of the conventional cell.", "The remaining notes are on the crystal's structure and ground state.", "The gap of a halide in r²SCAN is typically 25 to 35% too narrow, by our tests.", "r²SCAN can choose the wrong magnetic order, or give one to a crystal that really has none."], "structure": {"cell": {"a": 5.056, "c": 14.135}, "sites": [["Mg", "3a", 0, 0, 0], ["Hg", "3b", 0, 0, 0.5], ["F", "18f", 0.0078, 0.3496, 0.7474]], "relaxed_in": "r²SCAN", "starting_structure": "a calculated one from the Alexandria database"}, "values": {"refractive_index_at_long_wavelengths": 1.95, "electronic_permittivity": 3.81, "refractive_index_at_589_nm": 2.15, "refractive_index_at_589_nm_by_polarisation": {"across c": 2.13, "along c": 2.19}, "birefringence_at_long_wavelengths": 0.04, "birefringence_at_589_nm": 0.059, "abbe_number": null, "onset_of_direct_absorption_at_1_per_μm_eV": 2.96, "onset_above_band_gap_eV": 0.53, "onset_of_direct_absorption_at_10_per_μm_eV": 3.08, "direct_absorption_at_589_nm_per_μm": 0, "efficiency_of_an_ideal_solar_cell_0.5_μm_thick_by_direct_absorption_percent": 4.1}, "ground_state": {"method": "r²SCAN", "program": "dft", "energy_above_hull_meV_per_atom": 103, "magnetic_order": "ferromagnetic"}, "notes_on_the_results": {"notes": ["Every transition is moved up by 1.41 eV, which makes the least direct gap 2.94 eV, as in HSE06. The band gap in HSE06 is 2.43 eV, and without a phonon or the flip of a spin nothing is absorbed between the two.", "The transition across r²SCAN's least direct gap, at a point near k = (0.21, 0.21, 0.87), is forbidden or nearly so: its Kane energy 2|p|²/m is under 0.01 eV. The first transition at that point whose mean Kane energy is 1 eV or more lies 1.91 eV higher.", "The polarisations' onsets lie close together: their spread, from where one reaches 1 per μm to where all do, is 0.01 eV.", "Up to 10 eV, the mean ε₂, smoothed by 0.1 eV, has peaks of 9.2 at 3.7 eV and 5.9 at 5.2 eV.", "The mean index rises by 0.2227 from 656 to 486 nm, for an Abbe number of 5.2, which doesn't count, since with the flip of a spin the crystal could absorb some of that light across its band gap.", "Sunlight (AM1.5G) offers 7.1 mA/cm² above the band gap of 2.43 eV, of which a film 500 nm thick on a mirror, with no reflection at its front, absorbs 2.1 by direct transitions. With only the radiative loss of a perfect absorber with that gap, a film's efficiency would be 4.1%."]}, "run_times": {"this_property": ["HSE06 single point with band energies (8 atoms, 4×4×4 k-mesh, bands at 2 k-points, spin-polarised): 19 s on 16 vCPUs (Intel Xeon).", "r²SCAN single point with independent-particle optics (8 atoms, 8×8×8 k-mesh, 61 bands, k·p interpolation between the k-points, spin-polarised): 50 s on 4 vCPUs (Intel Xeon).", "r²SCAN single point with independent-particle optics (8 atoms, 8×8×8 k-mesh, 1 k-point for the optics, 12 empty bands, spin-polarised): 98 s on 4 vCPUs (Intel Xeon).", "Together these used 15 vCPU-minutes."]}}